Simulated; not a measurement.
{"formula": "Cs2NaVS4", "space_group": "P2_1/m", "property": "relaxed structure and formation energy", "method": {"name": "r²SCAN+rVV10", "program": "dft"}, "notes": ["A learned potential took the relaxation's first steps, and DFT finished it. No distortion of lower symmetry was looked for, except any that an order of spins or orbitals brings, so the crystal may be unstable against one.", "The hull is built from a list of measured and predicted phases of these elements, in the same method. Most of those were relaxed by a learned potential and then loosely by DFT, which in a few left the potential's cell as it was.", "In our tests the cohesive energies of 22 transition metals missed by 0.4 eV per atom on average, and a compound carries its elements' errors in proportion.", "A label such as Cs1 counts that element's sites, in the structure's order.", "The formation energy is relative to bcc Cs, bcc Na, bcc V and orthorhombic S₈.", "Our list of phases has no other structure of this formula, so none was compared.", "The gap in r²SCAN+rVV10 is typically 20 to 30% too narrow, by our tests."], "structure": {"cell": {"a": 7.009, "b": 7.125, "c": 9.632, "beta": 90.25}, "sites": [["Cs", "2e", 0.1117, 0.25, 0.1669], ["Cs", "2e", 0.6964, 0.25, 0.5074], ["Na", "2e", 0.5971, 0.25, 0.9664], ["V", "2e", 0.2155, 0.25, 0.7428], ["S", "2e", 0.196, 0.25, 0.5222], ["S", "2e", 0.9325, 0.25, 0.8262], ["S", "4f", 0.3683, 0.0038, 0.811]], "relaxed_in": "r²SCAN+rVV10", "before_relaxation": {"source": "a guess, made by putting other elements into another crystal's structure, and relaxing or resizing it with learned potentials", "space_group": "P2_1/m", "cell": {"a": 7.159, "b": 7.244, "c": 9.766, "beta": 92.03}, "sites": [["Cs", "2e", 0.1054, 0.25, 0.1594], ["Cs", "2e", 0.6998, 0.25, 0.4836], ["Na", "2e", 0.5916, 0.25, 0.9565], ["V", "2e", 0.1965, 0.25, 0.7493], ["S", "2e", 0.2017, 0.25, 0.5308], ["S", "2e", 0.9119, 0.25, 0.811], ["S", "4f", 0.3352, 0.0075, 0.8304]]}}, "values": {"formation_energy_eV_per_atom": -1.395, "energy_above_hull_meV_per_atom": 0, "cohesive_energy_eV_per_atom": 3.89, "band_gap_eV": 1.89, "gap_is_direct": false, "least_direct_gap_eV": 1.96, "density_g_per_cm3": 3.23, "volume_Å3_per_atom": 30.06, "magnetic_order": "none", "dimensions_of_bonding": 3, "is_polar": false, "nearest_neighbours_Å": {"V–S": 2.13, "Na–S": 2.72, "Cs–S": 3.47}, "neighbours": {"Cs1": "8 S at 3.47 to 4.07 Å and 2 Na at 3.92 and 4.08 Å [2 more S at 4.26 Å]", "Cs2": "9 S (7 at 3.48 to 3.65 and 2 at 4.12 Å) and 1 V at 4.07 Å", "Na": "5 S (1 at 2.72, 2 at 2.80 and 2 at 2.82 Å) [NaS₅ square pyramid]", "V": "4 S (1 at 2.13, 1 at 2.14 and 2 at 2.16 Å) [VS₄ tetrahedron]", "S1": "1 V at 2.13 Å and 5 Cs at 3.47 to 3.65 Å", "S2": "1 V at 2.14 Å, 1 Na at 2.72 Å and 4 Cs (1 at 3.48, 1 at 3.51 and 2 at 3.58 Å)", "S3": "1 V at 2.16 Å, 2 Na at 2.80 and 2.82 Å and 4 Cs at 3.59 to 4.12 Å"}, "shortest_distances_of_other_pairs_Å": {"Na–V": 3.43, "Na–Na": 3.87}, "lowest_mixture_of_other_formulas": [{"formula": "Cs3VS4", "space_group": "Pnma", "share_of_atoms": 0.667, "formation_energy_eV_per_atom": -1.453, "structure_is_from": "the Materials Project"}, {"formula": "Na3VS4", "space_group": "P-42_1c", "share_of_atoms": 0.333, "formation_energy_eV_per_atom": -1.242, "structure_is_from": "the Materials Project"}], "energy_above_that_mixture_meV_per_atom": -12}, "notes_on_the_results": {"notes": ["Through its 5 S, Na shares edges with 2 Na and 1 V, and corners with 3 V. Through its 4 S, V shares an edge with 1 Na, and corners with 3 Na. That count leaves out Cs.", "No moments survive from a start with parallel spins.", "The band gap is indirect, from the zone-boundary point k = (0.5, 0, −0.5) to the zone-boundary point k = (0.5, 0.5, 0). The least direct gap lies at a point near k = (0.38, 0, −0.34). Here k is in the reciprocal axes of the conventional cell."], "on_the_method": {"known_error": "On compounds with a large volume per atom in our tests, it missed measured formation enthalpies by 0.06 eV per atom and volumes by 1.7% on average. Its competing phases and elements may have used any of our builds. Put on one zero, their energies agreed within 0.13 meV per atom in nine of ten, but about one magnetic run in fifty ended in another state."}}, "run_times": {"relaxation_and_ground_state": ["The learned potential PET-OMat, first guess at the structure, which DFT may not use (16 atoms): 16 s on 4 vCPUs (AMD EPYC).", "r²SCAN+rVV10 single point, 2 runs (16 atoms): 10 s (24 k-points, spin-polarised) and 13 s (96 k-points) on 16 vCPUs (Intel Xeon).", "r²SCAN+rVV10 relaxation (16 atoms, 24 k-points, 7 steps): 12 s on 16 vCPUs (Intel Xeon).", "r²SCAN+rVV10 single point with band energies, 2 runs (16 atoms, 24 k-points): 11 s (bands at 49 k-points) and 15 s (bands at 70 k-points) on 16 vCPUs.", "Together these used 17 vCPU-minutes."]}}